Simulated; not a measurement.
{"formula": "Ca2Ir3AuGe4", "space_group": "P-4m2", "property": "optical response and colour of a metal", "method": {"name": "r²SCAN", "program": "dft", "known_error": "In our tests on 21 metals, its reflectance near 633 nm missed the measured one by 4 percentage points in the median, but by 19 to 28 in copper, TiN and AuAl₂, and in an earlier test by 38 in VN."}, "notes": ["The spectrum is that of independent particles, without local fields or spin–orbit coupling. The free electrons' damping isn't calculated, but taken as 0.1 eV. The transitions between bands are smeared by 0.1 eV, and their lifetimes, which would smooth peaks and dips, are left out.", "A reflectance is a flat surface's at normal incidence, and the colour is that of its mirror reflection in daylight. They and ε are means over polarisations. The film is free-standing and has that mean ε, and the sunlight is AM1.5G. The sphere is far smaller than the wavelength, and a value for a range is a mean over photon energy.", "The lowest plasmon is taken as the first energy at which ε₁ rises through zero with an ε₂ under 2, or under 5 if that zero is sharp. The strongest peak of energy loss can lie far higher. Over 8 eV ε₁ often grazes zero, so the plasmon can be many eV wide, and another zero could have counted. Its energy hasn't been tested against measurement."], "values": {"unscreened_plasma_energy_of_free_electrons_eV": 3.95, "least_unscreened_plasma_energy_over_polarisations_eV": 2.49, "polarisation_of_plasmon_and_onset": "across c", "lowest_plasmon_eV": 16.82, "interband_onset_eV": null, "reflectance_percent": {"450 nm": 46, "550 nm": 54, "633 nm": 68, "650 nm": 70}, "permittivity_at_633_nm": {"ε1": -10, "ε2": 9.8}, "interband_ε2": {"0.5 eV": 76, "0.75 eV": 59, "1 eV": 46, "1.25 eV": 39, "1.5 eV": 26, "2 eV": 9.2, "3 eV": 7.2, "5 eV": 6.4}, "plasmonic_quality_−ε1/ε2_at_633_nm": 1.0, "colour_CIELAB": {"L*": 79, "a*": 7, "b*": 10, "C*": 13}, "sunlight_absorbed_by_an_opaque_piece_percent": 35, "daylight_through_a_10_nm_film_percent": 41, "width_of_hyperbolic_range_eV": 0.0, "absorption_of_a_small_sphere_in_water_um2_per_um3": {"400 to 700 nm": 27, "700 to 1350 nm": 4.1}, "mean_interband_ε2_from_800_to_2500_nm": 47}, "structure": {"cell": {"a": 4.241, "c": 10.288}, "sites": [["Ca", "2g", 0, 0.5, 0.2574], ["Ir", "1a", 0, 0, 0], ["Ir", "2g", 0, 0.5, 0.6254], ["Au", "1b", 0.5, 0.5, 0], ["Ge", "1c", 0.5, 0.5, 0.5], ["Ge", "1d", 0, 0, 0.5], ["Ge", "2g", 0, 0.5, 0.8604]], "relaxed_in": "r²SCAN", "starting_structure": "a calculated one from the Alexandria database"}, "ground_state": {"method": "r²SCAN", "program": "dft", "energy_above_hull_meV_per_atom": 109, "magnetic_order": "none"}, "notes_on_the_results": {"notes": ["The free electrons' plasma energy is 3.95 eV (4.5 across c and 2.5 along c). The plasmon is given for light polarised across c, where the crystal conducts best. That polarisation's ε₁ first rises through zero at 3.01 eV, but with an ε₂ of 7.2 that is too damped to count as a plasmon. The lowest zero that is sharp, or has little loss, is the plasmon at 16.82 eV.", "For light polarised across c, the ε₂ of the transitions between bands is already over 1 at 0.3 eV, the lowest energy that is looked at, so no onset is given. A clear window, in which it stays under 1 just above the plasmon, is looked for only where the plasmon lies under 5 eV.", "At 633 nm, by axis, ε is −7.7 + 10i across c and −15 + 9.3i along c. Depending on the polarisation, it reflects 62% across c and 78% along c, a contrast of 16 points.", "The absorption of a small sphere of it in water has no strong, clear peak between 0.5 and 5 eV. The sphere's plasmon needs ε₁ near −3.5 and a small ε₂.", "From 0.3 eV, the lowest energy that is looked at, to 0.92 eV, ε₁ is negative for one polarisation and positive for another, and that is the widest of several such stretches. But to count as hyperbolic it has to be larger in size than ε₂ in both, and no such range is 0.05 eV wide. Within that stretch it comes nearest at 0.44 eV, where ε is −95 + 94i across c and 27 + 106i along c."]}, "run_times": {"this_property": ["r²SCAN single point with independent-particle optics (10 atoms, 300 k-points, 75-point k-mesh for the optics, 157 bands, k·p interpolation between the k-points): 2.2 min on 4 vCPUs (Intel Xeon)."]}}